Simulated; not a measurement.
{"formula": "MgCdSe2", "space_group": "I-42d", "property": "piezoelectric response", "method": {"name": "r²SCAN+rVV10, from the Berry phases and stresses of strained cells, the Born charges and the vibrations at Γ, at 0 K, with the response to a field in r²SCAN", "program": "dft", "known_error": "In our tests of r²SCAN on three crystals like wurtzite, d₃₃ was 2 to 20% from the measured one, and a soft crystal's coefficients, or those whose electrons' and atoms' parts largely cancel, can be much further off."}, "notes": ["The coefficients are the independent ones of one domain, in Voigt's notation, with x along a and y in the plane of a and b. e is for a held strain, and d for a free crystal. Both change sign in the inverted crystal.", "The remaining notes are on the crystal's structure and ground state.", "The gap in r²SCAN+rVV10 is typically 20 to 30% too narrow, by our tests."], "structure": {"cell": {"a": 6.006, "c": 12.043}, "sites": [["Mg", "4a", 0, 0, 0], ["Cd", "4b", 0, 0, 0.5], ["Se", "8d", 0.2376, 0.25, 0.125]], "relaxed_in": "r²SCAN+rVV10", "starting_structure": "a calculated one from the Alexandria database"}, "values": {"largest_longitudinal_e_C_per_m2": 0.27, "largest_longitudinal_d_pC_per_N": 5.7, "largest_shear_d_pC_per_N": 10.2, "size_of_hydrostatic_d_pC_per_N": 0.0, "largest_longitudinal_g_mV_m_per_N": 78.7, "largest_thickness_coupling_k2_percent": 1.2, "largest_shear_thickness_coupling_k2_percent": 3.3, "largest_clamped_film_e31f_C_per_m2": 0.26, "largest_harvesting_figure_GPa": 0.92, "e_C_per_m2": {"e14": 0.24, "e36": 0.22}, "d_pC_per_N": {"d14": 10.2, "d36": 9.5}, "elastic_constants_GPa": {"C11": 63.6, "C12": 46.5, "C13": 46.5, "C33": 64.5, "C44": 23.3, "C66": 23.4}}, "ground_state": {"method": "r²SCAN+rVV10", "program": "dft", "energy_above_hull_meV_per_atom": 13, "magnetic_order": "none"}, "notes_on_the_results": {"notes": ["The longitudinal e is largest in size along (x, y, z) = (0.58, 0.58, 0.58), at +0.27 C/m². Of that, −0.61 comes from the electrons with the atoms held, and +0.88 from the atoms' shifts.", "A plate's most nearly longitudinal thickness vibration has a coupling k² of up to 1.2%, with the plate's normal along (x, y, z) = (0.58, 0.58, 0.57). Along it, the static permittivity with the cell held is 8.0, and the stiffness against stretching is 83 GPa. A shear thickness vibration's k² is up to 3.3%, with the normal along the lattice's [110]. Its motion is along (x, y, z) = (0.00, 0.00, 1.00), with an e of 0.24 C/m² in size and a stiffness at zero field of 23.3 GPa. The static permittivity along that normal is 8.0.", "In a film that its substrate holds in the plane, the transverse coefficient e₃₁,f, which is the charge on its faces for a stretch in the plane, is up to 0.26 C/m² in size, with the film's normal along (x, y, z) = (0.58, 0.58, 0.58). With that normal, e₃₁,f is −0.26 C/m² for a stretch along (x, y, z) = (−0.41, −0.41, 0.81), against −0.25 for one across that. Of the −0.26, +0.57 comes from the electrons with the atoms held, and −0.83 from the atoms' shifts. The harvesting figure e₃₁,f²/ε is up to 0.92 GPa, with the normal along (x, y, z) = (0.58, 0.58, 0.58), where the film's relative permittivity is 8.1.", "In size, the largest longitudinal d is 5.7 pC/N, along (x, y, z) = (0.58, 0.58, 0.58). The largest voltage coefficient g of a plate with electrodes on its faces, which is d over the free crystal's permittivity, both along its normal, is 78.7 mV m/N, along (x, y, z) = (0.58, 0.58, 0.58). The largest shear coefficient of any cut is 10.2 pC/N in size, with the field along a, and the shear in the plane normal to the field. The crystal isn't polar, so an equal pressure on all sides gives no polarisation."]}, "run_times": {"this_property": ["r²SCAN+rVV10 finite-difference Γ-point phonons with their ground state (8 atoms, 75 k-points): 34 s on 16 vCPUs (Intel Xeon).", "r²SCAN DFPT permittivity and Born charges with their ground state (8 atoms, 75 k-points, further k-points of its own for the field's response): 73 s on 4 vCPUs (Intel Xeon).", "r²SCAN+rVV10 single point with Berry-phase polarisation, 5 runs (8 atoms, 4×4×4 k-mesh): 15 to 29 s each on 4 vCPUs (Intel Xeon), summing to 2.0 min.", "Together these used 22 vCPU-minutes."]}}